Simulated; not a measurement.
{"formula": "ZnC4N2H4I2", "space_group": "P2_1/m", "property": "Seebeck coefficient against doping and temperature", "of": {"carriers": "holes"}, "method": {"name": "Boltzmann equation at a constant relaxation time, on r²SCAN's bands with spin–orbit coupling and without rVV10", "program": "The DFT code and BoltzTraP2 26.3.1", "known_error": "In our only tests with gaps over 1 eV in r²SCAN, on three oxides and TiCoSb, whose gaps reach 2.2 eV, it fell short of all 14 measured coefficients, typically by a third. Our checks add no k-points between the lines that a note describes, so a value can occasionally be off by several times what they show, above all where many bands cross near an edge, as in a supercell."}, "notes": ["Each mass is that of one parabolic band with as many holes and the same conductivity or Seebeck coefficient.", "While one sign of carrier conducts, the coefficient depends on how the relaxation time changes with energy, and not on its length. The second set of values has scattering in proportion to the density of states, which in doped crystals missed measurements by more, nearly always falling short, and sometimes had the wrong sign.", "The highest power factor is sought among the dopings of 10¹⁷ to 10²¹ per cm³ that give the coefficient the carriers' own sign, and leave the Fermi level within 0.5 eV of the gap.", "Doping only moves the Fermi level in the static crystal's bands, which is crude at 10²¹ per cm³. Phonon drag and polarons are left out, and whether the crystal can be so doped or so heated isn't calculated.", "The remaining notes are on the crystal's structure and ground state.", "The gap in r²SCAN+rVV10 is typically 20 to 30% too narrow, by our tests.", "With spin–orbit coupling a gap in r²SCAN+rVV10 is usually too narrow, so it needn't be nearer the real one than the gap without."], "caution": "Some of these results are doubtful; see the notes after them.", "values": {"net_doping_per_cm3": [1e+18, 1e+19, 1e+20, 1e+21], "seebeck_coefficient_microvolt_per_K": {"300 K": [696, 497, 300, 108], "600 K": [747, 548, 350, 149], "900 K": [771, 573, 374, 173]}, "seebeck_coefficient_with_scattering_by_density_of_states_microvolt_per_K": {"300 K": [671, 472, 275, 83], "600 K": [726, 527, 329, 129], "900 K": [756, 558, 360, 160]}, "seebeck_coefficient_by_axis_microvolt_per_K": {"best conducting": {"300 K": [691, 493, 294, 102], "600 K": [740, 542, 343, 142], "900 K": [766, 567, 368, 167]}, "second": {"300 K": [710, 511, 314, 123], "600 K": [760, 562, 364, 162], "900 K": [781, 583, 384, 182]}, "third": {"300 K": [743, 545, 355, 194], "600 K": [809, 611, 412, 208], "900 K": [815, 632, 433, 231]}}, "conductivity_over_relaxation_time_1e18_per_ohm_m_s": {"300 K": [0.0082, 0.082, 0.8, 6.9], "600 K": [0.0057, 0.057, 0.56, 4.9], "900 K": [0.0041, 0.041, 0.41, 3.6]}, "conductivity_over_relaxation_time_by_axis_1e18_per_ohm_m_s": {"best conducting": {"300 K": [0.019, 0.19, 1.9, 15], "600 K": [0.013, 0.13, 1.2, 10], "900 K": [0.0088, 0.088, 0.87, 7.5]}, "second": {"300 K": [0.0053, 0.053, 0.53, 4.9], "600 K": [0.0042, 0.042, 0.42, 3.8], "900 K": [0.0032, 0.032, 0.32, 2.9]}, "third": {"300 K": [0.00032, 0.0032, 0.031, 0.36], "600 K": [0.00037, 0.0037, 0.037, 0.39], "900 K": [0.00035, 0.0035, 0.035, 0.35]}}, "undoped_seebeck_coefficient_microvolt_per_K": {"900 K": null}, "undoped_seebeck_coefficient_with_scattering_by_density_of_states_microvolt_per_K": {"900 K": -245}, "undoped_seebeck_coefficient_by_axis_microvolt_per_K": {"best conducting": {"900 K": -1067}, "second": {"900 K": 732}, "third": {"900 K": null}}, "undoped_conductivity_over_relaxation_time_1e18_per_ohm_m_s": {"900 K": 0.00013}, "undoped_conductivity_over_relaxation_time_by_axis_1e18_per_ohm_m_s": {"best conducting": {"900 K": 0.00017}, "second": {"900 K": 0.00015}, "third": {"900 K": 6e-05}}, "undoped_carriers_of_each_sign_per_cm3": {"900 K": 1.4e+16}, "fermi_level_below_the_valence_band_top_eV": {"300 K": [-0.16, -0.1, -0.03, 0.05], "600 K": [-0.36, -0.24, -0.12, 0.01], "900 K": [-0.58, -0.41, -0.23, -0.03]}, "conductivity_mass_in_electron_masses": {"300 K": [3.4, 3.5, 3.5, 4.1], "600 K": [4.9, 4.9, 5.0, 5.8], "900 K": [6.8, 6.8, 6.9, 7.9]}, "seebeck_mass_in_electron_masses": {"300 K": [4.8, 4.8, 4.7, 4.0], "600 K": [3.6, 3.6, 3.5, 3.0], "900 K": [2.9, 2.9, 2.8, 2.5]}, "highest_power_factor_over_relaxation_time_1e10_W_per_m_K2_s": {"300 K": 10, "600 K": 12, "900 K": 11}, "doping_at_that_power_factor_per_cm3": {"300 K": 4e+20, "600 K": 6e+20, "900 K": 7e+20}, "seebeck_coefficient_at_that_power_factor_microvolt_per_K": {"300 K": 180, "600 K": 193, "900 K": 200}, "gap_of_these_bands_eV": 1.79}, "structure": {"cell": {"a": 6.286, "b": 9.762, "c": 7.397, "beta": 110.07}, "sites": [["Zn", "2e", 0.1392, 0.25, 0.0526], ["C", "4f", 0.3063, 0.029, 0.8572], ["C", "4f", 0.4577, 0.566, 0.8325], ["N", "4f", 0.3498, 0.0947, 0.0244], ["H", "4f", 0.1493, 0.0528, 0.7424], ["H", "4f", 0.4248, 0.618, 0.696], ["I", "2e", 0.1324, 0.25, 0.3921], ["I", "2e", 0.7722, 0.25, 0.7707]], "relaxed_in": "r²SCAN+rVV10", "starting_structure": "a measured one from the Crystallography Open Database"}, "ground_state": {"method": "r²SCAN+rVV10", "program": "dft", "energy_above_hull_meV_per_atom": 201, "magnetic_order": "none"}, "notes_on_the_results": {"notes": ["The bands have a gap of 1.79 eV, against a gap of 1.94 eV without spin–orbit coupling.", "Within 0.3 eV of their top, the valence bands have maxima at a point near k = (0.37, 0, −0.38) (2 valleys) and at the zone-boundary point k = (0.5, 0, −0.5) (one valley, 0.03 eV lower). Here k is in the reciprocal axes of the conventional cell. Valleys with a barrier of under 15 meV between them count as one. Where two bands cross, the interpolation can make the crossing look like a valley.", "The sums count the calculated bands' states within 1.2 eV of the band edges, with BoltzTraP2's limit on the Fermi function's argument (fd._FD_XMAX) set to 60. For the second set, our script finds the mean squared velocity at each energy in bins of 0.005 meV, on up to eight randomly shifted k-meshes.", "BoltzTraP2 interpolated the bands from 378 k-points that symmetry leaves distinct, and misses further points near the edges by about 1 meV. The crystal's lattice planes lie up to 9.8 Å apart, so each k-point near a band edge was put on a line of 12 across the zone, at right angles to those planes. As a check, the sums were repeated with lines of half as many, and with a Fourier series that is smoother from one line to the next, each time with other random shifts. That changes the given tables of Seebeck coefficients and conductivities by 4% or less, with a coefficient's size taken as at least 86 μV/K and at most 500. Any that it changes by over 5%, or doesn't give, is null, as is an axis's coefficient wherever its conductivity is. So is any mass or power factor that rests on one, or itself changes by over 10%, or whose best doping isn't settled.", "The undoped values hang on the gap, and the coefficient above all on the assumption that electrons and holes have the same relaxation time. At 900 K they hold only for a perfect crystal, since a real one's defects can outnumber so few carriers. At 300 and 600 K so few carriers cross the gap that they aren't given.", "The values without an axis are for grains of all orientations side by side. In so low a symmetry the axes are the conductivity's principal ones, which are found anew at each doping and temperature. It can conduct under 5% as well along the third as it does at best, so the coefficient there is of little use."]}, "run_times": {"this_property": ["r²SCAN single point (26 atoms, 24 k-points): 14 s on 4 vCPUs (AMD EPYC).", "r²SCAN single point (26 atoms, 108 k-points): 17 s on 16 vCPUs (AMD EPYC).", "r²SCAN single point with band energies (26 atoms, 24 k-points, bands at 88 k-points): 14 s on 16 vCPUs (AMD EPYC).", "r²SCAN single point with band energies (26 atoms, 24 k-points, bands at 5 k-points): 15 s on 4 vCPUs (AMD EPYC).", "r²SCAN+SOC single point with band energies, 2 runs (26 atoms, 24 k-points): 33 s (bands at 38 k-points) and 87 s (bands at 136 k-points) on 16 vCPUs (AMD EPYC).", "r²SCAN+SOC single point with band energies (26 atoms, 24 k-points, bands at 238 k-points): 5.6 min on 16 vCPUs (Intel Xeon).", "BoltzTraP2, band interpolation and Boltzmann transport, 3 runs (26 atoms, 11 bands): from 4 s (193 irreducible k-points) to 5 s (378 irreducible k-points) on 4 vCPUs (AMD EPYC), summing to 14 s.", "BoltzTraP2, band interpolation and search for valleys (26 atoms, 11 bands, 146 irreducible k-points): 2 s on 4 vCPUs (AMD EPYC).", "Together these used 2.2 vCPU-hours."]}}